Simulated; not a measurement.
{"step": "SiCl4* → SiCl3* + Cl*", "face": "CoSi₂(110)", "about": "Part of a network of reactions for the thermal atomic layer deposition of CoSi2 on itself. The slab was cut from the crystal at rev-vdW-DF2's lattice (a = 5.349 Å), and is 7.6 Å thick, with its lowest 60% of atoms held and Co and Si outermost. In rev-vdW-DF2 its surface energy is 16% above that of the lowest face that was tried, (111), at chemical potentials midway between those of the film's equilibria with its two neighbouring solids. In rev-vdW-DF2's tests of this slab with Cl, CO and an adatom, a finer k-mesh than the energies' moved an energy of adsorption by up to 0.03 eV (1.8%), a wider cell (where the site was the same) by 0.02 eV (1.3%), and more held layers by 0.03 eV (1.8%), where the percentages are of those energies' mean size.", "method": "Plane-wave PAW DFT in our DFT code. rev-vdW-DF2 made the structures and vibrations, from starts that learned potentials proposed, and r²SCAN+rVV10, optB88-vdW and RPBE are single points on those structures. optB88-vdW is close kin to rev-vdW-DF2, so their agreement shows little, and RPBE has no dispersion, so it binds large fragments too weakly. A star marks what is adsorbed. Each fragment is alone in its cell on a clean face, where a film that grows is crowded and rough. Energies are electronic, with no zero-point energy unless they say so. The slab is Co30Si60, with its lowest 54 atoms held, in a cell of 1.21 nm² by 27.5 Å, with a dipole correction. Its k-mesh is 2×2 shifted for structures and 3×3 shifted for energies, which are extrapolated from a Gaussian smearing of 0.2 eV. Each energy had a search for lower electronic states. rev-vdW-DF2's also tested for a magnet, and the other methods have spin only where it found one. Wavenumbers are with the slab held still, so by the reduced mass the stretch of a bond to one of its atoms is too low, by up to about half where that atom is much the lighter. Reactants and products are each at their lowest found, and apart, from runs that aren't among those timed here. For a metal complex that any cycle doses, a whole silane, H2, O2, O3 and N2O, that is only among the forms in which it lands from the gas. Free molecules and solids were relaxed in rev-vdW-DF2 too, in cells and meshes of their own, and each method has one cutoff for them and the slab. Atoms count as bonded within 1.22 times the sum of their covalent radii plus 0.1 Å, and hollows of different stacking aren't told apart.", "search": "The learned potential PET-MAD began 18 scans and 40 guesses with the bonds half made, and refined the lowest, which it also tried at 24 other places. Another learned potential climbed from 32 copies of the lowest tops. DFT tried 2 of the lowest paths, and a lower one may exist. Moves between sites and conformers are taken to be faster than the step. One calculator jumped between all these structures, which is the likely cause of any warning on its trajectory's energy.", "known_errors": ["Against 15 barriers of small molecules on Ru, Rh, Ir and NiAl, derived from measurements (three are those of functionals that match molecular beams, one of them RPBE), the mean absolute error was 0.41 eV (46% of the mean size) in rev-vdW-DF2, 0.50 (55%) in r²SCAN+rVV10, 0.35 (39%) in optB88-vdW and 0.16 (18%) in RPBE. On average rev-vdW-DF2 put the 7 from the gas 0.56 eV (77%) too low, the 5 splittings on the surface 0.29 eV (31%) too low and the 3 recombinations 0.28 eV (22%) too high. In rev-vdW-DF2, 29 differences between them of over 0.2 eV (0.87 on average) were 58% off, and 86% had the right sign. So rev-vdW-DF2 missed our pass mark (0.2 eV and 25%, with differences under 50% off and 85% right in sign). RPBE met it. Trends between faces are barely tested. No measured case had a halogen, a precursor or a large ligand, or was on Mo or a silicide.", "A random 162 steps were searched again on PET-MAD alone, about three times as hard and from another seed. In rev-vdW-DF2 its top was over 0.1 eV lower (about 14% of a typical barrier) in 24, and that much higher in 11. Only 10 of the lower ones were converged saddles that lead to the products, and those were at most 0.5 eV lower.", "As a test of the program alone, VASP made r²SCAN+rVV10 single points on the same structures for 1099 steps of smaller fragments without spin. Its barriers differed from our DFT code's by a mean 0.004 eV (0.6% of their mean size), and by at most 0.03."], "outcome": "The top is a saddle that was converged on DFT's forces, with a negative curvature along its mode. DFT relaxations from its two sides gave the structures before and after it. Those could stop at 0.05 eV/Å, so either may be a shelf and no true minimum. The saddle's mode hardly changes the reacting Si–Cl distance, so it's mainly another motion, such as a turn, a slide or an approach to the slab.", "top_above_the_reactants_eV": {"rev-vdW-DF2": 0.47, "r²SCAN+rVV10": 0.6, "optB88-vdW": 0.51, "RPBE": 0.81, "range": "0.34 eV, 57% of their mean size (0.13 eV without RPBE)"}, "top_above_the_free_molecule_eV": {"rev-vdW-DF2": 0.05, "r²SCAN+rVV10": 0.09, "optB88-vdW": -0.03, "RPBE": 1.08, "range": "1.11 eV, 355% of their mean size (0.12 eV without RPBE)", "signs": "too near zero to tell"}, "reaction_energy_eV": {"rev-vdW-DF2": -0.99, "r²SCAN+rVV10": -1.09, "optB88-vdW": -0.89, "RPBE": -0.53, "range": "0.56 eV, 64% of their mean size (0.20 eV without RPBE)", "signs": "agree"}, "rates": {"about": "By transition-state theory, at kT/h over the highest in free energy of the top and the two sides, with no tunnelling, diffusion or count of equivalent paths. Where two fragments meet, a constant is per site, and is to be multiplied by both coverages. The adsorbate's atoms vibrate harmonically on a rigid slab, with imaginary modes and those under 50 cm⁻¹ raised to that, which understates the entropy of what is loosely bound.", "°C": [200, 300, 400], "forward": {"rev-vdW-DF2_zero_point_change_to_the_top_eV": -0.02, "rev-vdW-DF2_prefactor_over_the_top_at_300_°C_per_s": "9.9e+11", "log10_rate_constant_per_s": {"rev-vdW-DF2": [7.2, 8.1, 8.7], "r²SCAN+rVV10": [5.8, 6.9, 7.7], "optB88-vdW": [6.8, 7.8, 8.4], "RPBE": [3.6, 5.0, 6.1], "range": [3.6, 3.1, 2.6], "range_without_RPBE": [1.4, 1.2, 1.0]}}, "backward": {"rev-vdW-DF2_zero_point_change_to_the_top_eV": 0.0, "rev-vdW-DF2_prefactor_over_the_top_at_300_°C_per_s": "2.3e+12", "log10_rate_constant_per_s": {"rev-vdW-DF2": [-3.2, -0.5, 1.4], "r²SCAN+rVV10": [-5.7, -2.5, -0.3], "optB88-vdW": [-2.5, 0.1, 1.9], "RPBE": [-1.9, 0.5, 2.3], "range": [3.8, 3.0, 2.6], "range_without_RPBE": [3.2, 2.6, 2.2]}}, "from_the_gas": {"about": "Of an ideal gas that is trapped at every collision, and then either leaves or takes this step, on 15 sites a nm².", "collisions_per_site_and_s_at_10_Pa": [6200.0, 5600.0, 5200.0], "log10_chance_per_collision": {"rev-vdW-DF2": [-4.5, -4.3, -4.0], "r²SCAN+rVV10": [-5.0, -4.7, -4.4], "optB88-vdW": [-3.8, -3.6, -3.5], "RPBE": [-15.5, -13.3, -11.8], "range": [11.7, 9.7, 8.3], "range_without_RPBE": [1.2, 1.1, 0.9]}}}, "in_rev-vdW-DF2": {"apart": {"SiCl4*": "no bond to the slab", "Cl*": "Cl to 1 Co and 1 Si", "SiCl3*": "Si to 1 Co"}, "along_the_path": {"before": {"eV_against_the_top_on_the_structures_mesh": -0.46, "parting_Si2–Cl4_Å": 2.03, "bonded": "no bond to the slab"}, "top": {"eV_against_the_top_on_the_structures_mesh": 0.0, "parting_Si2–Cl4_Å": 2.06, "bonded": "Cl to 1 Co (×2)"}, "after": {"eV_against_the_top_on_the_structures_mesh": -0.91, "parting_Si2–Cl4_Å": 3.25, "bonded": "Si to 1 Si; Cl to 1 Co (×2); Cl to 1 Co and 1 Si"}}, "at_the_top": {"bonds_to_the_slab_Å": {"Cl3–Co(s)": [2.4], "Cl5–Co(s)": [2.41]}, "own_bonds_Å": {"Cl1–Si2": 2.08, "Si2–Cl3": 2.15, "Si2–Cl4": 2.06, "Si2–Cl5": 2.14}, "bader_charge_e": -0.22, "bader_charges_e": {"Cl1": -0.71, "Si2": 2.54, "Cl3": -0.67, "Cl4": -0.71, "Cl5": -0.67}, "work_function_eV": {"clean": 5.09, "with_it": 5.18}, "d_band_centre_of_the_bonded_atoms_when_clean_eV": -1.17, "largest_move_of_a_slab_atom_Å": 0.11, "wavenumbers_cm-1": "98i 29 45 56 73 81 120 137 187 216 223 284 450 476 531", "structure_Å": "Cl1 0.00 0.00 5.04; Si2 0.54 0.20 3.04; Cl3 0.18 -1.85 2.50; Cl4 2.47 0.89 3.23; Cl5 -1.02 1.57 2.51; Co(s) 0.09 -1.98 0.11; Co(s) -1.17 1.61 0.11"}}, "notes": ["SiCl4* is taken as it lands from the gas, with no full bond from its Si to the slab. A form with one may be much lower, and may be the one in which it lands on another face.", "In RPBE the reactant lies above the free molecule at this structure, so that method's rates here mean little."], "run_times": ["a search for a fragment's poses with the learned potential PET-MAD (95 atoms): 681 s on 16 vCPUs (AMD EPYC).", "a search for a step's saddles with the learned potential PET-MAD (95 atoms): 2,706 s on 16 vCPUs (Intel Xeon).", "rev-vdW-DF2 search for a saddle and its ends in our DFT code, with the learned potential PET-MAD choosing the steps, 2 runs (95 atoms): 580 to 1,609 s each on 16 vCPUs (AMD EPYC, Intel Xeon).", "rev-vdW-DF2 relaxation of a slab in our DFT code (90 atoms): 25 s on 16 vCPUs (AMD EPYC).", "rev-vdW-DF2 single point on a slab in our DFT code, with a search for lower electronic states, 3 runs (90 to 95 atoms): 54 to 652 s each on 16 vCPUs (Intel Xeon).", "r²SCAN+rVV10 single point on a slab in our DFT code, with a search for lower electronic states, 2 runs (90 to 95 atoms): 214 to 262 s each on 16 vCPUs (AMD EPYC, Intel Xeon).", "optB88-vdW single point on a slab in our DFT code, with a search for lower electronic states, 2 runs (90 to 95 atoms): 86 to 142 s each on 16 vCPUs (AMD EPYC, Intel Xeon).", "RPBE single point on a slab in our DFT code, with a search for lower electronic states, 2 runs (90 to 95 atoms): 65 to 97 s each on 16 vCPUs (AMD EPYC, Intel Xeon).", "searches for saddles and their ends with a learned potential, and not DFT (95 atoms): 24 s on one shared H100.", "rev-vdW-DF2 force constants of an adsorbate by finite differences in our DFT code (95 atoms): 604 s on 16 vCPUs (AMD EPYC)."]}